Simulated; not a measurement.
{"step": "CH3CH2OH* → CH3CH2O* + H*", "covered_by": "PF3*, 3 in the cell, or 2.9 a nm²", "face": "Ir(111)", "about": "Part of a network of reactions for the thermal atomic layer deposition of Ir on itself. The slab was cut from the crystal at rev-vdW-DF2's lattice (a = 3.859 Å), and is 11.1 Å thick, with its lowest 67% of atoms held. In rev-vdW-DF2's tests of this slab with Cl, CO and an adatom, a finer k-mesh than the energies' moved an energy of adsorption by up to 0.02 eV (1.0%), a wider cell (where the site was the same) by 0.05 eV (2.3%), and more held layers by 0.06 eV (2.9%), where the percentages are of those energies' mean size.", "method": "Plane-wave PAW DFT in our DFT code. rev-vdW-DF2 made the structures and vibrations, from starts that learned potentials proposed, and r²SCAN+rVV10, optB88-vdW and RPBE are single points on those structures. optB88-vdW is close kin to rev-vdW-DF2, so their agreement shows little. RPBE has no dispersion, so it binds large fragments too weakly, to the slab and to each other. A star marks what is adsorbed. Energies are electronic, with no zero-point energy unless they say so. PET-MAD ran with D3 dispersion. The slab is Ir96, with its lowest 64 atoms held, in a cell of 1.03 nm² by 30 Å, with a dipole correction. Its k-mesh is 2×2 shifted for structures and 3×3 shifted for energies, which are extrapolated from a Gaussian smearing of 0.2 eV. Each energy had a search for lower electronic states. rev-vdW-DF2's also tested for a magnet, and the other methods have spin only where it found one. In a bond or a structure the slab's atoms are marked (s) and the layer's (l), and z is from the slab's highest atom under the layer alone. Atoms count as bonded within 1.22 times the sum of their covalent radii plus 0.1 Å, and hollows of different stacking aren't told apart. Wavenumbers are with the slab held still, so by the reduced mass the stretch of a bond to one of its atoms is too low, by up to about half where that atom is much the lighter. The layer is held still too, so the stretch of a heavy atom's bond to one of its light atoms can be several times too low. The layer's copies are spectators, and whatever the equation names is added to them. Every structure has that same count, which stay whole on the slab but are arranged anew, and its energy is taken against the layer alone, as its own search arranged it, which needn't be the lowest way. What is added can squeeze the spectators into the rest of a small cell, which can cost more than on a wide face at this coverage. Only a metal atom that is added, bare or in a complex, may bond to spectators, and not if one of its ligands is their like. Any other bond to one counts as another species, and so as another step. Whether such a layer would form, or last at a process's temperature, isn't tested here. Each reactant and product is at its lowest found, in a cell of its own with the whole layer.", "the_layer_alone_in_rev-vdW-DF2": {"copies_by_their_bonds": {"P to 1 Ir": 3}}, "search": "The learned potential PET-MAD began 18 scans and 40 guesses with the bonds half made, tried tops in 64 further arrangements of the spectators, and refined the lowest. DFT tried 3 of its lowest paths, and a lower one may exist. Moves between sites, of the spectators too, are taken to be faster than the step.", "known_errors": ["Against 15 barriers of small molecules on Ru, Rh, Ir and NiAl, derived from measurements (three are those of functionals that match molecular beams, one of them RPBE), the mean absolute error was 0.41 eV (46% of the mean size) in rev-vdW-DF2, 0.50 (55%) in r²SCAN+rVV10, 0.35 (39%) in optB88-vdW and 0.16 (18%) in RPBE. On average rev-vdW-DF2 put the 7 from the gas 0.56 eV (77%) too low, the 5 splittings on the surface 0.29 eV (31%) too low and the 3 recombinations 0.28 eV (22%) too high. In rev-vdW-DF2, 29 differences between them of over 0.2 eV (0.87 on average) were 58% off, and 86% had the right sign. So rev-vdW-DF2 missed our pass mark (0.2 eV and 25%, with differences under 50% off and 85% right in sign). RPBE met it. Trends between faces are barely tested. No measured case had a halogen, a precursor or a large ligand, or was on Mo or a silicide.", "That check is of clean faces. Among spectators only two values were checked, water's binding among O on Ru and CO's barrier to burning among O on Rh (with 0.44 of a layer, against the measured 0.5), and the mean absolute error was 0.18 eV (20% of the mean size) in rev-vdW-DF2, 0.33 (37%) in r²SCAN+rVV10, 0.18 (21%) in optB88-vdW and 0.27 (30%) in RPBE. These are too few for a pass.", "A lower arrangement may exist. A fragment that is no step's reactant has seldom had such a start.", "Of 161 random states and tops on covered faces, a search twice as long from another seed found one lower by over 0.1 eV for 29 (18%), by 1.12 eV at most, and only a higher one for 25. It found one for 1 of the 2 that had none.", "In 14 random cases with no spin in the narrower cells, VASP's r²SCAN+rVV10 gave the saddles' heights over their two ends within 0.008 eV of this program's on average (1.0% of their mean size), and 0.04 eV at worst."], "outcome": "The top is a saddle that was converged on DFT's forces, with a negative curvature along its mode. DFT relaxations from its two sides gave the structures before and after it. Those could stop at 0.05 eV/Å, so either may be a shelf and no true minimum.", "top_above_the_reactants_eV": {"covered": {"rev-vdW-DF2": 0.7, "r²SCAN+rVV10": 0.73, "optB88-vdW": 0.73, "RPBE": 0.9, "range": "0.20 eV, 26% of their mean size (0.03 eV without RPBE)"}, "clean": {"rev-vdW-DF2": 0.71, "r²SCAN+rVV10": 0.77, "optB88-vdW": 0.75, "RPBE": 0.74}}, "top_above_the_free_molecule_eV": {"covered": {"rev-vdW-DF2": -0.15, "r²SCAN+rVV10": -0.29, "optB88-vdW": -0.2, "RPBE": 0.87, "range": "1.16 eV, 307% of their mean size (0.14 eV without RPBE)", "signs": "differ, but only by RPBE's"}, "clean": {"rev-vdW-DF2": -0.08, "r²SCAN+rVV10": -0.23, "optB88-vdW": -0.08, "RPBE": 0.78}}, "top_above_the_products_eV": {"covered": {"rev-vdW-DF2": 0.5, "r²SCAN+rVV10": 0.59, "optB88-vdW": 0.55, "RPBE": 0.42, "range": "0.17 eV, 33% of their mean size (0.09 eV without RPBE)"}, "clean": {"rev-vdW-DF2": 0.61, "r²SCAN+rVV10": 0.75, "optB88-vdW": 0.64, "RPBE": 0.44}}, "reaction_energy_eV": {"covered": {"rev-vdW-DF2": 0.2, "r²SCAN+rVV10": 0.15, "optB88-vdW": 0.18, "RPBE": 0.48, "range": "0.33 eV, 131% of their mean size (0.05 eV without RPBE)", "signs": "agree"}, "clean": {"rev-vdW-DF2": 0.1, "r²SCAN+rVV10": 0.02, "optB88-vdW": 0.11, "RPBE": 0.3}}, "rise_of_the_top_from_the_clean_face_eV": {"rev-vdW-DF2": -0.07, "r²SCAN+rVV10": -0.06, "optB88-vdW": -0.13, "RPBE": 0.09, "range": "0.22 eV, of values near zero (0.07 eV without RPBE)", "signs": "differ, but only by RPBE's"}, "rates": {"about": "By transition-state theory, at kT/h over the highest in free energy of the top and the two sides, with no tunnelling, diffusion or count of equivalent paths. Where two fragments meet, a constant is per site, and is to be multiplied by both coverages. The adsorbate's atoms vibrate harmonically on a rigid slab, with imaginary modes and those under 50 cm⁻¹ raised to that, which understates the entropy of what is loosely bound. They leave out the layer's own vibrations and the entropy of its arrangements.", "°C": [200, 300, 400], "forward": {"rev-vdW-DF2_zero_point_change_to_the_top_eV": -0.22, "rev-vdW-DF2_prefactor_over_the_top_at_300_°C_per_s": "1.9e+12", "log10_rate_constant_per_s": {"rev-vdW-DF2": [7.1, 8.0, 8.7], "r²SCAN+rVV10": [6.7, 7.7, 8.4], "optB88-vdW": [6.8, 7.8, 8.5], "RPBE": [4.9, 6.2, 7.2], "range": [2.2, 1.8, 1.5], "range_without_RPBE": [0.4, 0.3, 0.3]}}, "backward": {"rev-vdW-DF2_zero_point_change_to_the_top_eV": -0.08, "rev-vdW-DF2_prefactor_over_the_top_at_300_°C_per_s": "8.0e+12", "log10_rate_constant_per_s": {"rev-vdW-DF2": [8.5, 9.3, 9.8], "r²SCAN+rVV10": [7.5, 8.5, 9.2], "optB88-vdW": [8.0, 8.8, 9.5], "RPBE": [9.3, 9.9, 10.4], "range": [1.8, 1.4, 1.2], "range_without_RPBE": [1.0, 0.8, 0.6]}}, "from_the_gas": {"about": "Of an ideal gas that is trapped at every collision, and then either leaves or takes this step, on 15 sites a nm². It assumes a free way to where the path begins, which may be a ready hole in the layer, so the real chance may be orders of magnitude lower.", "collisions_per_site_and_s_at_10_Pa": [12000.0, 11000.0, 10000.0], "log10_chance_per_collision_if_the_way_in_is_free": {"rev-vdW-DF2": [-1.3, -1.7, -2.0], "r²SCAN+rVV10": [-0.2, -0.6, -1.0], "optB88-vdW": [-0.8, -1.3, -1.6], "RPBE": [-12.1, -10.7, -9.6], "range": [11.9, 10.1, 8.6], "range_without_RPBE": [1.1, 1.1, 1.0]}}}, "in_rev-vdW-DF2": {"apart": {"CH3CH2OH*": "O to 1 Ir", "CH3CH2O*": "O to 3 Ir", "H*": "H to 1 Ir"}, "along_the_path": {"before": {"eV_against_the_top_on_the_structures_mesh": -0.67, "parting_O8–H9_Å": 0.98, "bonded": "O to 1 Ir"}, "top": {"eV_against_the_top_on_the_structures_mesh": 0.0, "parting_O8–H9_Å": 1.45, "bonded": "O to 1 Ir; H to 1 Ir"}, "after": {"eV_against_the_top_on_the_structures_mesh": -0.45, "parting_O8–H9_Å": 2.73, "bonded": "O to 1 Ir; H to 1 Ir"}}, "at_the_top": {"bonds_to_the_slab_Å": {"O8–Ir(s)": [2.1], "H9–Ir(s)": [1.74]}, "own_bonds_Å": {"C1–H2": 1.1, "C1–H3": 1.1, "C1–H4": 1.1, "C1–C5": 1.52, "C5–H6": 1.12, "C5–H7": 1.11, "C5–O8": 1.42}, "bader_charge_e": -0.17, "bader_charges_e": {"C1": 0.03, "H2": 0.01, "H3": 0.02, "H4": 0.01, "C5": 0.48, "H6": -0.0, "H7": 0.02, "O8": -0.93, "H9": 0.2}, "work_function_eV": {"the_layer_alone": 5.55, "with_it": 5.22}, "wavenumbers_cm-1": "901i 54 71 133 208 231 254 304 533 738 795 874 992 1073 1107 1162 1231 1306 1353 1397 1427 1443 2660 2911 2946 3018 3023", "to_the_nearest_spectators_Å": ["H7–F(l) 2.93", "O8–P(l) 3.12", "H9–P(l) 3.38"], "structure_Å": "C1 0.00 0.00 4.04; H2 0.30 1.06 3.98; H3 -0.98 -0.06 4.54; H4 0.74 -0.54 4.65; C5 -0.07 -0.62 2.66; H6 0.93 -0.55 2.15; H7 -0.33 -1.69 2.68; O8 -1.03 0.08 1.88; H9 -0.40 1.24 1.30; Ir(s) -1.23 -0.38 -0.16; Ir(s) 0.12 2.00 -0.18; F(l) 0.05 -4.59 2.91; P(l) -4.10 -0.38 2.15; P(l) -1.24 4.40 2.15"}}, "doubts": ["The barrier to getting through the layer from the gas has no estimate here, and may be what limits this step."], "run_times": ["a search for a fragment's layers with the learned potential PET-MAD (128 atoms): 2,328 s on 16 vCPUs (AMD EPYC).", "anneals by molecular dynamics, and relaxations with a learned potential, and not DFT (108 atoms): 124 s on one shared H100.", "relaxations with a learned potential, and not DFT (108 atoms): 2 s on one shared H100.", "rev-vdW-DF2 relaxation of a slab in our DFT code, 5 runs (108 atoms): 72 to 358 s each on 16 vCPUs (AMD EPYC, Intel Xeon).", "rev-vdW-DF2 single point on a slab in our DFT code, with a search for lower electronic states, 4 runs (108 to 117 atoms): 66 to 738 s each on 16 vCPUs (AMD EPYC, Intel Xeon).", "a search for a fragment's poses with the learned potential PET-MAD (105 atoms): 680 s on 16 vCPUs (AMD EPYC).", "a search for a step's saddles with the learned potential PET-MAD, 2 runs (105 to 117 atoms): 689 to 831 s each on 16 vCPUs (AMD EPYC).", "a search for a fragment's poses among spectators with the learned potential PET-MAD (117 atoms): 676 s on 16 vCPUs (AMD EPYC).", "rev-vdW-DF2 search for a saddle and its ends in our DFT code, with the learned potential PET-MAD choosing the steps (117 atoms): 1,666 s on 16 vCPUs (AMD EPYC).", "r²SCAN+rVV10 single point on a slab in our DFT code, with a search for lower electronic states, 2 runs (108 to 117 atoms): 268 to 377 s each on 16 vCPUs (AMD EPYC, Intel Xeon).", "optB88-vdW single point on a slab in our DFT code, with a search for lower electronic states, 2 runs (108 to 117 atoms): 170 to 370 s each on 16 vCPUs (Intel Xeon).", "RPBE single point on a slab in our DFT code, with a search for lower electronic states, 2 runs (108 to 117 atoms): 60 to 247 s each on 16 vCPUs (AMD EPYC, Intel Xeon).", "rev-vdW-DF2 force constants of an adsorbate by finite differences in our DFT code, 2 runs (117 atoms): 768 to 1,331 s each on 16 vCPUs (AMD EPYC)."]}